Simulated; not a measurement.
{"material": "amorphous SiO₂/largely crystalline HfO₂ with an oxide layer of 75% Bi and 25% La", "family": "dipole layers between amorphous silica and largely crystalline hafnia", "design": {"dopant": "La", "codopant": "Bi", "share": 75}, "added_cations_1e14_per_cm2": {"Bi": 5.44, "La": 1.81}, "method": "Learned potentials made this structure. NEP89 quenched the two films, and PET-MAD relaxed them, and then, with every mass set to 25 u, melted the middle of the stack at 5000 K, held it at 3200 K for 4.5 ps, cooled it to 1400 K in 9 ps and then to 100 K, and relaxed it. r²SCAN at 500 eV (PAW, Γ point, dipole correction) then relaxed it for up to 12 steps, towards 0.12 eV/Å. Atoms tagged 0 stayed where the potentials put them, and those tagged 2 moved as one body. The undoped stacks' and crystalline oxides' values were calculated beforehand in the DFT code, with the same PAW files. A threshold shift is the vacuum step of a blank, which is the same stack with a layer of HfO₂, less this stack's.", "check_against_measurements": "This method missed its check: for six elements, differences between mean shifts were 0.32 V off, where 0.25 was allowed and predicting no change gives 0.44. That supports a large change's direction, and not its size. The other quantities are unchecked. No measured shift was compared for Bi.", "limits": "There is no silicon channel, gate metal or fixed charge, and the layer was put at the interface by hand. The potentials have no explicit long-range electrostatics. PET-MAD's energies favour large dipoles more than r²SCAN's do, so it probably exaggerates differences between layers. The slab's free faces can set its gap. The melt's height is fixed by an assumed volume for each oxide, which the added thickness mostly repeats.", "note": "This is one small glass. Its step scatters from glass to glass by 0.6 to 1.2 V, depending on the layer, so only the mean of many is a prediction. A state's shares are as the DFT code divides it among the atoms, and another division would give other shares.", "zero_of_the_shifts": "The blank only adds HfO₂ to HfO₂, which should shift nothing, yet its vacuum step lies 0.26 ± 0.05 V from that of the stack with no layer, for an unknown cause. So the zero of these shifts is unsure by about that much, and those from the blank were mostly more negative than the measured ones.", "threshold_shift_of_all_cells_V": {"mean": -0.705, "standard_error": 0.06, "cells": 126, "mean_from_the_stack_with_no_layer": -0.448}, "r2SCAN": {"vacuum_step_hafnia_less_silica_eV": -0.991, "slab_gap_eV": 3.371, "highest_filled_state_shares": {"O": 0.93, "Si": 0.0, "Hf": 0.04, "Bi": 0.02, "La": 0.0}, "lowest_empty_state_shares": {"O": 0.41, "Si": 0.02, "Hf": 0.01, "Bi": 0.47, "La": 0.09}, "threshold_shift_V": -0.838, "largest_force_left_eV_per_angstrom": 0.072, "dopants": {"Bi": {"effective_coordination_number": 3.32, "oxygen_bond_angstrom": 2.183, "share_of_its_oxygens_on_Si": 0.45, "share_of_its_oxygens_on_Hf": 0.45}, "La": {"effective_coordination_number": 5.25, "oxygen_bond_angstrom": 2.386, "share_of_its_oxygens_on_Si": 0.2, "share_of_its_oxygens_on_Hf": 0.6}}, "Si_O_Si_bridges": 43, "oxygens_on_one_Si": 10, "O_O_bonds": 0}, "structure_from_the_learned_potentials": {"cell_angstrom": [10.5, 10.5, 30.0], "elements": "O O Si O O Si O O O O Si Si O Si O O Si Si Si O Si O O O Si Si O O O O Si Si O O O O Si O O O O O Si O Si Si O Si O O O O Si O O O O O O O O Si O Si Si Si O O Si O O O O O Hf O O O O O O Hf Hf Hf Hf O Hf Hf O O O O O O O Hf O Hf O O O O O O Hf O Hf Hf O O Hf O Hf O O O O O Hf Hf Hf O O Hf O O O Hf O O O Hf Hf O O Hf O O O O Hf Hf O O O O O O Bi O Bi La O Bi O Bi O O Bi O O O La Bi", "tags": "10011100110111100111001010010100011010000001010000110001011001111111010121122121211112211111222221211221122211222122111111112222111221221211222211111111111111111111", "positions_angstrom": [[8.256, 3.416, 12.505], [4.109, 6.675, 7.566], [1.584, 4.051, 8.089], [9.572, 9.619, 12.874], [5.452, 6.669, 11.319], [1.291, 4.189, 11.28], [2.352, 7.379, 5.813], [8.678, 5.124, 7.706], [3.902, 1.953, 10.26], [8.741, 3.376, 9.792], [1.629, 8.667, 6.534], [5.16, 6.808, 12.926], [9.724, 5.999, 17.218], [1.762, 8.784, 9.738], [6.644, 10.332, 12.464], [1.655, 8.47, 8.16], [7.398, 9.168, 8.622], [6.312, 9.163, 16.437], [6.492, 0.086, 10.884], [4.751, 2.256, 12.7], [3.836, 0.393, 6.391], [2.869, 3.189, 7.621], [6.624, 10.234, 17.644], [0.127, 3.354, 7.925], [2.338, 6.964, 12.056], [7.943, 5.652, 6.342], [7.91, 9.407, 5.522], [0.37, 8.993, 10.562], [6.96, 10.434, 7.702], [2.548, 7.608, 10.56], [5.672, 6.67, 7.986], [6.789, 10.482, 6.081], [5.194, 10.15, 5.841], [2.504, 10.213, 9.888], [6.472, 10.091, 15.068], [5.534, 3.272, 6.748], [0.449, 9.16, 12.206], [0.074, 8.82, 6.046], [6.182, 8.06, 8.682], [6.534, 6.389, 6.655], [7.602, 4.289, 5.47], [2.514, 9.981, 6.139], [3.943, 3.288, 6.392], [5.061, 10.11, 10.269], [9.007, 8.393, 6.248], [5.747, 9.678, 13.639], [3.984, 0.674, 7.997], [2.973, 6.073, 6.56], [8.116, 2.613, 7.373], [3.692, 1.853, 5.637], [1.457, 2.792, 12.1], [1.733, 4.181, 9.714], [9.042, 3.619, 8.221], [3.614, 4.779, 5.738], [7.008, 1.477, 5.437], [3.587, 7.187, 13.05], [8.846, 6.849, 5.695], [2.15, 5.373, 11.987], [10.25, 4.73, 11.39], [8.65, 8.45, 7.846], [5.913, 5.393, 8.954], [3.866, 0.479, 9.573], [6.49, 1.703, 10.712], [8.734, 4.23, 11.189], [5.141, 2.516, 11.153], [6.136, 5.425, 10.556], [1.095, 7.767, 12.761], [5.418, 4.072, 11.034], [7.038, 2.917, 6.207], [7.661, 9.788, 10.091], [1.665, 5.462, 7.311], [7.705, 5.466, 10.952], [0.44, 6.051, 24.556], [9.219, 7.811, 19.083], [2.662, 4.24, 20.392], [8.081, 7.792, 22.548], [5.36, 0.797, 22.743], [1.176, 4.289, 18.896], [8.125, 2.54, 24.502], [3.905, 2.548, 20.894], [0.435, 2.551, 24.562], [7.808, 7.814, 20.462], [2.504, 7.813, 20.452], [10.462, 6.051, 19.227], [5.302, 6.012, 19.306], [0.433, 9.553, 24.563], [6.833, 4.291, 24.129], [8.374, 4.289, 17.123], [9.226, 2.539, 20.929], [3.654, 2.364, 16.305], [3.985, 9.484, 20.839], [4.024, 0.662, 18.815], [8.081, 4.289, 22.544], [8.125, 9.537, 24.508], [5.36, 4.296, 22.739], [1.582, 7.802, 24.134], [0.11, 0.799, 22.746], [2.69, 0.868, 20.392], [2.83, 7.808, 22.547], [6.765, 2.485, 20.146], [7.328, 7.923, 16.33], [8.08, 0.788, 22.55], [5.36, 7.8, 22.741], [1.455, 2.52, 20.668], [5.151, 9.43, 19.06], [0.108, 7.801, 22.747], [4.245, 2.547, 23.029], [6.831, 7.792, 24.132], [9.206, 9.566, 20.88], [6.769, 4.783, 18.458], [1.58, 0.801, 24.137], [8.13, 6.036, 24.503], [9.496, 2.546, 23.031], [9.174, 4.303, 19.101], [5.684, 2.545, 24.556], [2.876, 9.553, 24.507], [8.104, 5.064, 15.294], [1.167, 0.925, 18.734], [7.717, 4.236, 20.468], [10.39, 9.52, 19.075], [10.475, 2.609, 19.26], [1.217, 7.748, 18.634], [4.815, 8.738, 16.833], [7.855, 0.854, 20.497], [2.831, 4.299, 22.543], [2.881, 6.052, 24.498], [2.878, 2.554, 24.505], [9.498, 6.045, 23.03], [1.463, 6.085, 20.647], [10.306, 1.39, 14.774], [3.982, 6.042, 20.892], [9.494, 9.548, 23.034], [6.829, 0.792, 24.134], [9.104, 0.8, 18.915], [5.687, 6.045, 24.553], [4.248, 6.048, 23.025], [7.142, 2.765, 16.513], [0.11, 4.296, 22.745], [2.19, 9.68, 16.497], [1.45, 9.566, 20.468], [1.585, 4.299, 24.132], [4.243, 9.549, 23.032], [5.683, 9.544, 24.56], [2.831, 0.806, 22.55], [6.647, 5.953, 20.803], [3.819, 7.698, 18.867], [9.197, 6.071, 20.898], [5.57, 5.484, 13.709], [9.321, 7.608, 15.893], [1.398, 0.01, 12.524], [2.797, 7.826, 16.841], [8.581, 0.9, 16.456], [9.862, 2.767, 17.199], [5.029, 2.59, 17.878], [9.852, 9.424, 17.028], [6.817, 3.865, 14.164], [6.36, 7.711, 19.001], [6.656, 9.739, 20.412], [3.018, 1.36, 13.438], [4.014, 4.442, 18.804], [5.935, 8.077, 13.558], [4.207, 10.117, 13.593], [1.672, 1.327, 16.482], [10.036, 1.324, 12.74]]}, "structure_after_r2SCAN": {"cell_angstrom": [10.5, 10.5, 30.0], "elements": "O O Si O O Si O O O O Si Si O Si O O Si Si Si O Si O O O Si Si O O O O Si Si O O O O Si O O O O O Si O Si Si O Si O O O O Si O O O O O O O O Si O Si Si Si O O Si O O O O O Hf O O O O O O Hf Hf Hf Hf O Hf Hf O O O O O O O Hf O Hf O O O O O O Hf O Hf Hf O O Hf O Hf O O O O O Hf Hf Hf O O Hf O O O Hf O O O Hf Hf O O Hf O O O O Hf Hf O O O O O O Bi O Bi La O Bi O Bi O O Bi O O O La Bi", "tags": "10011100110111100111001010010100011010000001010000110001011001111111010121122121211112211111222221211221122211222122111111112222111221221211222211111111111111111111", "positions_angstrom": [[8.314, 3.445, 12.477], [4.109, 6.675, 7.566], [1.584, 4.051, 8.089], [9.474, 9.553, 12.811], [5.409, 6.658, 11.299], [1.271, 4.204, 11.26], [2.352, 7.379, 5.813], [8.678, 5.124, 7.706], [3.913, 1.945, 10.257], [8.744, 3.395, 9.789], [1.629, 8.667, 6.534], [5.092, 6.823, 12.897], [9.41, 6.058, 17.149], [1.752, 8.78, 9.74], [6.648, 10.356, 12.458], [1.655, 8.47, 8.16], [7.398, 9.168, 8.622], [6.004, 9.188, 16.39], [6.51, 0.093, 10.872], [4.727, 2.269, 12.705], [3.836, 0.393, 6.391], [2.869, 3.189, 7.621], [6.27, 10.282, 17.588], [0.127, 3.354, 7.925], [2.29, 6.951, 12.039], [7.943, 5.652, 6.342], [7.91, 9.407, 5.522], [0.354, 9.002, 10.537], [6.96, 10.434, 7.702], [2.503, 7.569, 10.536], [5.672, 6.67, 7.986], [6.789, 10.482, 6.081], [5.194, 10.15, 5.841], [2.53, 10.188, 9.91], [6.235, 10.132, 15.032], [5.534, 3.272, 6.748], [0.38, 9.133, 12.188], [0.074, 8.82, 6.046], [6.182, 8.06, 8.682], [6.534, 6.389, 6.655], [7.602, 4.289, 5.47], [2.514, 9.981, 6.139], [3.943, 3.288, 6.392], [5.091, 10.11, 10.244], [9.007, 8.393, 6.248], [5.656, 9.69, 13.55], [3.984, 0.674, 7.997], [2.973, 6.073, 6.56], [8.116, 2.613, 7.373], [3.692, 1.853, 5.637], [1.365, 2.792, 12.054], [1.749, 4.206, 9.704], [9.042, 3.619, 8.221], [3.614, 4.779, 5.738], [7.008, 1.477, 5.437], [3.53, 7.227, 13.027], [8.846, 6.849, 5.695], [2.155, 5.351, 12.002], [10.258, 4.825, 11.32], [8.65, 8.45, 7.846], [5.913, 5.393, 8.954], [3.878, 0.469, 9.574], [6.498, 1.71, 10.714], [8.753, 4.278, 11.169], [5.14, 2.51, 11.163], [6.13, 5.428, 10.554], [1.025, 7.731, 12.725], [5.448, 4.064, 11.052], [7.038, 2.917, 6.207], [7.681, 9.789, 10.087], [1.665, 5.462, 7.311], [7.697, 5.495, 10.951], [0.02, 6.085, 24.462], [8.851, 7.858, 19.003], [2.281, 4.276, 20.294], [7.66, 7.826, 22.454], [4.94, 0.831, 22.649], [0.808, 4.327, 18.821], [7.704, 2.574, 24.408], [3.505, 2.579, 20.794], [0.015, 2.585, 24.468], [7.425, 7.851, 20.371], [2.125, 7.848, 20.352], [10.088, 6.093, 19.153], [4.928, 6.041, 19.203], [0.013, 9.587, 24.469], [6.412, 4.325, 24.035], [8.049, 4.356, 17.029], [8.826, 2.575, 20.833], [3.275, 2.346, 16.146], [3.588, 9.519, 20.731], [3.658, 0.715, 18.708], [7.66, 4.323, 22.45], [7.704, 9.571, 24.414], [4.939, 4.33, 22.645], [1.162, 7.836, 24.04], [-0.31, 0.833, 22.652], [2.301, 0.904, 20.292], [2.41, 7.842, 22.453], [6.387, 2.52, 19.996], [7.038, 7.964, 16.297], [7.66, 0.822, 22.456], [4.939, 7.834, 22.647], [1.056, 2.548, 20.582], [4.775, 9.47, 18.974], [-0.312, 7.835, 22.653], [3.824, 2.581, 22.935], [6.411, 7.826, 24.038], [8.804, 9.611, 20.792], [6.421, 4.855, 18.338], [1.16, 0.835, 24.043], [7.709, 6.07, 24.409], [9.075, 2.58, 22.937], [8.815, 4.343, 19.013], [5.263, 2.579, 24.462], [2.456, 9.587, 24.413], [7.94, 5.126, 15.184], [0.814, 0.953, 18.637], [7.332, 4.273, 20.362], [10.009, 9.567, 19.005], [10.099, 2.644, 19.173], [0.869, 7.791, 18.533], [4.493, 8.762, 16.729], [7.462, 0.892, 20.402], [2.411, 4.333, 22.449], [2.461, 6.086, 24.404], [2.458, 2.588, 24.411], [9.077, 6.079, 22.936], [1.065, 6.135, 20.569], [9.986, 1.375, 14.687], [3.584, 6.076, 20.779], [9.073, 9.582, 22.94], [6.409, 0.826, 24.04], [8.743, 0.838, 18.827], [5.267, 6.079, 24.459], [3.828, 6.082, 22.931], [6.814, 2.863, 16.341], [-0.311, 4.33, 22.651], [1.887, 9.641, 16.271], [1.053, 9.6, 20.39], [1.165, 4.333, 24.038], [3.823, 9.583, 22.938], [5.262, 9.578, 24.466], [2.41, 0.84, 22.456], [6.236, 5.968, 20.708], [3.456, 7.735, 18.758], [8.784, 6.106, 20.8], [5.445, 5.507, 13.714], [9.026, 7.662, 15.81], [1.293, -0.009, 12.558], [2.46, 7.803, 16.742], [8.217, 0.955, 16.38], [9.497, 2.814, 17.107], [4.632, 2.607, 17.743], [9.537, 9.492, 16.944], [6.73, 3.875, 14.035], [5.983, 7.748, 18.919], [6.263, 9.778, 20.328], [2.96, 1.36, 13.404], [3.644, 4.446, 18.7], [5.892, 8.098, 13.485], [4.124, 10.112, 13.376], [1.283, 1.265, 16.363], [9.911, 1.275, 12.638]]}, "run_times": ["melt and quench of 2 cells with the learned potential PET-MAD, 64 runs (164 atoms): 2,636 to 8,797 s each on 4 vCPUs (AMD EPYC, Intel Xeon).", "r²SCAN relaxation, 127 runs (164 atoms): 116 to 1,249 s each on 16 vCPUs (AMD EPYC, Intel Xeon).", "HSE06 single point, 4 runs (164 atoms): 659 to 1,110 s each on 16 vCPUs (Intel Xeon)."]}